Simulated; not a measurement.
{"formula": "WMoRh6", "space_group": "P-6m2", "property": "electric field gradients and quadrupole couplings", "method": {"name": "r²SCAN", "program": "dft", "known_error": "In our tests on 74 crystals, 83 quadrupole couplings of various elements lay typically 10% from the measured ones, and within 25% four times in five, though small ones can be far off."}, "notes": ["The gradients are for atoms at rest. Vzz is the tensor's principal value of largest size. A coupling is the size of eQVzz/h, for the isotope's tabulated quadrupole moment Q (Stone, IAEA, INDC(NDS)-0833, 2021). A site's number counts its element's sites in the structure's order.", "Spin–orbit coupling is left out, which can move the gradients at and beside W. In our tests it moved some heavy elements' by next to nothing, and Bi's in Bi₂Se₃ by over half.", "We haven't compared a gradient at W with measurement, so the known error doesn't cover it."], "caution": "Some of these results are doubtful; see the notes after them.", "values": {"sites": {"W": {"Vzz_1e21_V_per_m2": -6.14, "asymmetry": 0.0}, "Mo": {"Vzz_1e21_V_per_m2": -2.55, "asymmetry": 0.0, "Vzz_axis": "along c", "isotope": "95Mo", "quadrupole_coupling_size_MHz": 1.36, "highest_NQR_line_MHz": 0.407}, "Rh1": {"Vzz_1e21_V_per_m2": 1.44, "asymmetry": 0.54}, "Rh2": {"Vzz_1e21_V_per_m2": 2.24, "asymmetry": 0.69}}}, "structure": {"cell": {"a": 5.462, "c": 4.341}, "sites": [["W", "1a", 0, 0, 0], ["Mo", "1d", "1/3", "2/3", 0.5], ["Rh", "3j", 0.4995, 0.5005, 0], ["Rh", "3k", 0.8333, 0.1667, 0.5]], "relaxed_in": "r²SCAN", "starting_structure": "a calculated one from the Open Quantum Materials Database"}, "ground_state": {"method": "r²SCAN", "program": "dft", "energy_above_hull_meV_per_atom": 0, "magnetic_order": "none"}, "notes_on_the_results": {"notes": ["By Löwdin's projections, Mo's d orbitals hold 5.13 electrons, and dxy + dx²−y² − (dxz + dyz)/2 − dz² is −0.04, with z along the axis of Vzz. These counts move charge from anions to cations, so they compare only between sites with like neighbours, and to about 0.03 electron. A positive imbalance makes Vzz more positive, but uneven p orbitals, which aren't counted, often outweigh it.", "At W, Rh1 and Rh2, a coarser mesh of k-points may change the gradient by up to a quarter, or by 0.04 × 10²¹ V/m² where it is small."]}, "run_times": {"this_property": ["r²SCAN single point with electric field gradients (8 atoms, 4,275 k-points): 21 s on 16 vCPUs (AMD EPYC).", "r²SCAN single point with electric field gradients (8 atoms, 2,160 k-points): 44 s on 4 vCPUs (AMD EPYC).", "r²SCAN single point (8 atoms, 972 k-points): 32 s on 4 vCPUs (AMD EPYC).", "Together these used 11 vCPU-minutes."]}}